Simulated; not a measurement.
{"formula": "SnTe3O8", "space_group": "Ia-3", "property": "orbital make-up of the electronic states", "method": {"name": "r²SCAN, with Löwdin's projections of the states", "program": "our DFT code", "known_error": "In our tests on 61 crystals, our DFT code and VASP agreed within 0.05 eV on a centre and 1 point on a share nine times in ten, but another choice of orbitals often changes a share by 10 to 60% of itself, and typically moves a centre by 0.1 eV, or by 0.3 for an early metal's d and 0.7 for a metal's p."}, "notes": ["Our DFT code projects the states on free atoms' orbitals, made orthogonal by Löwdin's method, and our own script averages over energy, so counts and shares are approximate.", "A shell's centre is the mean energy of the middle 80% of its filled states, over all its element's atoms, and its marks are the means around their 10% and 90% points. Its count includes its share of the bonds, so a formally empty shell has one too.", "What a shell has below the lowest energy that is counted, as in the 2s bands of N, O and F, is left out, so its count can be short.", "Energies are from the valence-band top, and states are counted down to −12 eV, or −17 for Sn 5s and Te 5s. A shell may have gaps between its marks, so its centre is a mean and needn't be a level. Weight in a distant band can pull a mark far out, and the centre too.", "The shares of the highest filled and the lowest empty state are means over any states that are degenerate with them. Those within 0.3 eV can differ, since a flatter band nearby can outweigh that state.", "The rest of the states lies in shells that aren't named, such as most elements' outer s, or in no orbital, as between the atoms.", "These states are calculated without spin–orbit coupling, which would split Sn 5p and Te 5p.", "The remaining notes are on the crystal's structure and ground state.", "The gap in r²SCAN is typically 20 to 30% too narrow, by our tests."], "values": {"filled_shells": {"Sn 5s": {"electrons_per_atom": 0.6, "centre_eV": -6.87, "lower_mark_eV": -9.8, "upper_mark_eV": -3.9}, "Sn 5p": {"electrons_per_atom": 0.9, "centre_eV": -4.29, "lower_mark_eV": -7.6, "upper_mark_eV": -1.9}, "Te 5s": {"electrons_per_atom": 1.4, "centre_eV": -7.83, "lower_mark_eV": -10.2, "upper_mark_eV": -0.4}, "Te 5p": {"electrons_per_atom": 1.9, "centre_eV": -3.98, "lower_mark_eV": -6.2, "upper_mark_eV": -0.8}, "O 2p": {"electrons_per_atom": 5.0, "centre_eV": -2.42, "lower_mark_eV": -6.2, "upper_mark_eV": -0.5}}, "shares_within_0.3_eV_of_the_valence_band_top_percent": {"O 2p": 70, "Te 5p": 14, "Te 5s": 13, "the rest": 3}, "shares_within_0.3_eV_of_the_conduction_band_bottom_percent": {"Te 5p": 50, "Sn 5s": 20, "O 2p": 8, "Sn 5p": 1, "the rest": 21}, "shares_of_the_highest_filled_state_percent": {"O 2p": 70, "Te 5p": 14, "Te 5s": 13, "the rest": 3}, "shares_of_the_lowest_empty_state_percent": {"Te 5p": 52, "Sn 5s": 23, "O 2p": 2, "the rest": 22}}, "structure": {"cell": {"a": 11.256}, "sites": [["Sn", "8a", 0, 0, 0], ["Te", "24d", 0.2024, 0, 0.25], ["O", "16c", 0.1662, 0.1662, 0.1662], ["O", "48e", 0.0674, 0.1391, 0.5966]], "relaxed_in": "r²SCAN", "starting_structure": "a measured one from the Crystallography Open Database"}, "ground_state": {"method": "r²SCAN", "program": "our DFT code", "energy_above_hull_meV_per_atom": 0, "magnetic_order": "none"}, "run_times": {"this_property": ["Our DFT code, r²SCAN single point with density of states (48 atoms, 4×4×4 k-mesh, 7×7×7 k-mesh for the density of states): 56 s on 16 vCPUs (AMD EPYC)."]}}